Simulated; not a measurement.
{"film": "amorphous TiO₂", "guest": "In", "method": "Plane-wave PAW DFT in our DFT code, at Γ, in fixed periodic cells with one added atom of the guest. Many starts were proposed by a learned potential, and r²SCAN found every structure here, with a cutoff of 330 eV, coarse grids and a held total spin. Energies are single points at those structures, with a free spin and the program's search for lower electronic states, in r²SCAN, r²SCAN+rVV10 and PBEsol at 570 eV, and in HSE06 and DD-PBE0 at 510 eV. (The cutoffs are smooth, and the program's warnings quote their upper ends, 10% higher.) Another method may prefer another site, spin or path than r²SCAN's. DD-PBE0 is PBE0 with 1/ε∞ of exact exchange, here 0.18. A full shell with a wide gap was tested for a magnetic state only in r²SCAN. There is no spin–orbit coupling, and no thermal or zero-point term. A cell's highest filled and lowest empty Kohn–Sham levels are given where they lie at the guest, shifted for its images, which can put them outside the gap.", "cells": "The film is modelled by 6 periodic cells, with no surface, which were chosen from 8 for a low energy and a wide gap. First the learned potential PET-MAD-S 1.6 quenched them from the melt at a median rate of about 50 K/ps, with springs to keep hot anions from pairing. r²SCAN, in an earlier build of our DFT code, then aged each by keeping whichever of over 100 local disturbances lowered it, and r²SCAN+rVV10 relaxed it to zero stress. This record uses 3 of them.", "check_against_measurements": "We found no measured energy of solution or charge level to check these against. Ten ions' bonds in silica, two silicate glasses and As₂Se₃ were a mean of 3.7% from those in X-ray absorption, and mostly too long, which missed our mark of 3%. The measured ions have compensating charges nearby, which these lack, and six are in a glass of another composition.", "known_errors": "Cells scatter by a median 0.14 eV, and in 10 trials another seed's first search moved the stablest energy by a mean of 0.15 eV (each about 6% of a typical one), and at worst by 0.65 eV. In cells four times as large, 9 energies at charge +1 moved by a mean of 0.02 eV (about 1%), 16 at +2 by 0.10 eV (2%), and 10 at higher charges by 0.25 eV (5%), and at worst by 0.53 eV. About a tenth of charged sites have a potential that is centred away from the guest, and can be further off. VASP's r²SCAN, at the same structures, differed from 21 energies of solution by a mean of 0.04 eV (1.5%). A search twice as hard found a site over 0.1 eV lower for 16 of 81 charges, and ended that much higher for 3. Real films have rarer and deeper sites, and other defects, than a few small cells do, and their density may differ.", "film_alone": {"atoms_in_a_cell": {"O": 72, "Ti": 36}, "density_g_per_cm3": 3.83, "r²SCAN_permittivity_at_Γ_as_a_median_of_three_cells": {"static": 33.0, "optical": 5.44}, "gap_at_Γ_eV": {"r²SCAN": 3.01, "r²SCAN+rVV10": 3.01, "PBEsol": 2.63, "HSE06": 4.2, "DD-PBE0": 4.3}}, "definitions": "An energy of solution is that of moving one atom from its own crystal (tetragonal In, relaxed in each semilocal method on a dense mesh), or from the vacuum, to the lowest site found in a cell. Any electrons go to or from the middle of that method's gap. A real contact sets another Fermi level, and each eV higher adds the charge × 1 eV, so a negative energy needn't mean that the metal dissolves. A charge is the whole cell's, and needn't be the guest's oxidation state. Its images are corrected by Kumagai and Oba's scheme. Charges from 0 to +3 were tried. A learned potential relaxed over 100 starts in a cell, in its voids and its bonds, and at each charge r²SCAN relaxed the lowest few and some others. In cell 1 r²SCAN also started from low sites found there for Rh, Mo and Co. In cell 2 r²SCAN also started from low sites found there for Au, Y and Ga. In cell 3 r²SCAN also started from low sites found there for Y, Au and Cr. The guest replaces no atom, so a slow reaction with the film could end lower. A charge has values only if r²SCAN leaves no loose electron, hole or spin in the film in at least half of the cells, though the film's own bonds may take up or give a pair of electrons. A level under 0 or over the gap lies in a band. Two of the film's atoms count as bonded up to 0.33 Å over their covalent radii's sum, unless both are Si, Ge, B or P and they share two or more N, O or C neighbours. A bond is listed as broken or made only if their distance also changes by over 0.5 Å, and a metal's contacts with metals, Si or Ge aren't listed.", "stablest_charge_at_mid-gap": {"r²SCAN": "+3", "r²SCAN+rVV10": "+3", "PBEsol": "+3", "HSE06": "+3", "DD-PBE0": "+3"}, "its_mean_energy_of_solution_eV": {"from_its_crystal": {"r²SCAN": -3.59, "r²SCAN+rVV10": -3.8, "PBEsol": -2.95}, "from_the_free_atom": {"r²SCAN": -5.99, "r²SCAN+rVV10": -6.44, "PBEsol": -5.68, "HSE06": -5.97, "DD-PBE0": -5.67}}, "references'_moments_μB": {"the_free_atom": 1.0}, "methods_agree_on": {"the_sign_from_its_crystal": true, "the_sign_from_the_free_atom": true}, "by_charge": {"+3": {"mean_from_its_crystal_eV": {"r²SCAN": -3.59, "r²SCAN+rVV10": -3.8, "PBEsol": -2.95}, "mean_from_the_free_atom_eV": {"r²SCAN": -5.99, "r²SCAN+rVV10": -6.44, "PBEsol": -5.68, "HSE06": -5.97, "DD-PBE0": -5.67}, "r²SCAN_lowest_sites": {"cell 1": {"from_its_crystal_eV": -3.26, "charge_correction_in_that_eV": 0.31, "film's_bonds_changed": {"broken": {"Ti–O": 4}, "made": {"Ti–O": 3}}, "neighbours_Å": "O 2.05, O 2.09, O 2.10, O 2.11", "guest's_Bader_charge_e": 2.01, "cell's_moment_μB": 0, "atoms_within_3.6_Å_of_the_guest_xyz": "O -0.76 -0.83 -1.72; O 0.29 -1.21 1.69; O 1.77 1.12 0.15; O -0.66 1.81 0.85; O -2.97 0.41 0.48; O -1.78 2.00 -1.44; O 2.56 -0.65 -1.64; Ti 0.76 3.07 0.91; O 0.50 0.89 3.20; O -2.16 -1.23 2.30; Ti -1.76 0.66 -2.89; Ti -2.50 2.38 0.33; Ti -0.52 -0.75 3.38; O -0.11 1.52 -3.15; O 0.60 3.31 -1.03; Ti 3.05 0.87 1.58; Ti -0.69 -2.57 -2.36"}, "cell 2": {"from_its_crystal_eV": -3.55, "charge_correction_in_that_eV": 0.37, "film's_bonds_changed": "none", "neighbours_Å": "O 2.06, O 2.10, O 2.16, O 2.22, O 2.24, O 2.46", "guest's_Bader_charge_e": 2.02, "cell's_moment_μB": 0, "atoms_within_3.6_Å_of_the_guest_xyz": "O -0.42 -0.66 -1.91; O 0.49 0.83 1.87; O 1.17 -1.81 0.12; O -0.13 2.18 -0.41; O -1.63 -0.74 1.34; O 1.88 0.40 -1.53; O 2.89 0.12 0.69; Ti -0.11 2.82 1.31; O -1.30 -2.79 -0.68; Ti 2.90 -1.22 -0.68; Ti 1.13 -0.53 -3.01; Ti -1.57 0.37 2.86; O -1.84 2.03 1.83; O -1.93 1.39 -2.34; Ti 2.31 0.50 2.45; Ti -0.44 2.51 -2.32; Ti 0.40 -3.44 0.18; Ti -1.41 -2.21 -2.43; Ti -2.40 -2.51 0.94"}, "cell 3": {"from_its_crystal_eV": -3.97, "charge_correction_in_that_eV": 0.35, "film's_bonds_changed": {"broken": {"Ti–O": 20}, "made": {"Ti–O": 23}}, "neighbours_Å": "O 2.14, O 2.20, O 2.23, O 2.23, O 2.23, O 2.38", "guest's_Bader_charge_e": 2.06, "cell's_moment_μB": 0, "atoms_within_3.6_Å_of_the_guest_xyz": "O 1.08 1.44 -1.16; O -1.25 -0.44 1.76; O 0.86 -2.00 -0.46; O -1.16 0.42 -1.85; O 1.54 0.26 1.60; O -1.28 1.92 0.58; O -1.61 -2.12 -0.33; O 1.03 -0.53 -2.91; Ti -1.73 1.25 2.34; O 0.42 -2.24 2.26; Ti 0.20 1.36 -2.90; Ti -0.44 -3.20 0.73; O -3.40 -0.12 -0.39; Ti 1.17 -2.34 -2.42; Ti 2.08 -1.34 2.58"}}}}, "charges_with_no_value": {"0": "In r²SCAN an electron lies in the film, away from the guest, in most or all of the cells.", "+1": "In r²SCAN an electron lies in the film, away from the guest, in most or all of the cells.", "+2": "In r²SCAN an electron lies in the film, away from the guest, in most or all of the cells."}, "doubts": ["Some of these results are doubtful; see the notes after them."], "notes_on_the_results": {"doubts": ["At charge +3 in cell 3, the film ends 0.46 eV lower in r²SCAN once the guest is taken out again, and that gain isn't counted."]}, "run_times": ["the guest's starting places, by geometry alone, 3 runs: 8 s each on 4 vCPUs (Intel Xeon).", "relaxations with a learned potential, and not DFT, 24 runs (109 atoms): 6 to 24 s each on one shared H100.", "relaxations at each charge, in r²SCAN at the searches' cutoff, in our DFT code, 3 runs (109 atoms): 944 to 2,665 s each on 8 vCPUs (AMD EPYC, AMD EPYC 9755, Intel Xeon).", "relaxations at each charge, in r²SCAN at the searches' cutoff, in our DFT code, 5 runs (109 atoms): 3 to 366 s each on 4 vCPUs (AMD EPYC 9755, Intel Xeon).", "single points in r²SCAN, then r²SCAN+rVV10, then PBEsol, with the search for lower states, in our DFT code, 6 runs (108 to 109 atoms): 77 to 333 s each on 8 vCPUs (AMD EPYC, AMD EPYC 9755).", "single points in HSE06, then DD-PBE0, with the search for lower states, in our DFT code, 3 runs (108 atoms): 14 to 15 s each on one H200.", "relaxations of the film with the guest taken out, in r²SCAN at the searches' cutoff, in our DFT code, 5 runs (108 atoms): 120 to 195 s each on 4 vCPUs (AMD EPYC 9755, Intel Xeon).", "single points in HSE06, then DD-PBE0, with the search for lower states, in our DFT code, 3 runs (109 atoms): 16 to 28 s each on one H100.", "single points in r²SCAN, with the search for lower states, in our DFT code, 3 runs (108 atoms): 96 to 172 s each on 8 vCPUs (AMD EPYC 9755).", "the free atom in r²SCAN, in our DFT code (1 atoms): 252 s on 8 vCPUs (AMD EPYC).", "the free atom in r²SCAN+rVV10, in our DFT code (1 atoms): 210 s on 8 vCPUs (AMD EPYC).", "the free atom in PBEsol, in our DFT code (1 atoms): 164 s on 8 vCPUs (AMD EPYC).", "the free atom in HSE06, in our DFT code (1 atoms): 143 s on 8 vCPUs (AMD EPYC).", "the free atom in DD-PBE0, in our DFT code (1 atoms): 345 s on 8 vCPUs (Intel Xeon).", "the guest's own crystal, relaxed in r²SCAN, in our DFT code (1 atoms): 46 s on 8 vCPUs (AMD EPYC).", "the guest's own crystal, relaxed in r²SCAN+rVV10, in our DFT code (1 atoms): 32 s on 8 vCPUs (AMD EPYC).", "the guest's own crystal, relaxed in PBEsol, in our DFT code (1 atoms): 26 s on 8 vCPUs (AMD EPYC)."]}